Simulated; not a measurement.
{"material": "amorphous SiO₂/largely crystalline HfO₂ with an oxide layer of 75% Ce and 25% Gd", "family": "dipole layers between amorphous silica and largely crystalline hafnia", "design": {"dopant": "Ce", "codopant": "Gd", "share": 25}, "added_cations_1e14_per_cm2": {"Ce": 5.44, "Gd": 1.81}, "method": "Learned potentials made this structure. NEP89 quenched the two films, and PET-MAD relaxed them, and then, with every mass set to 25 u, melted the middle of the stack at 5000 K, held it at 3200 K for 4.5 ps, cooled it to 1400 K in 9 ps and then to 100 K, and relaxed it. r²SCAN in VASP at 420 eV (PAW, Γ point, dipole correction) then relaxed it for up to 12 steps, towards 0.12 eV/Å. Atoms tagged 0 stayed where the potentials put them, and those tagged 2 moved as one body. A threshold shift is the vacuum step of a blank, which is the same stack with a layer of HfO₂, less this stack's. The learned potential is poor for open 4f shells, so it melted Y in place of Gd, and only the DFT relaxation tells the two apart. There Gd is trivalent, with its 4f electrons held in the core, so their levels are left out of the gap. Our DFT code has no PAW file of Eu, Gd or Yb with 4f in the core, so VASP calculated these cells. The undoped ones are our DFT code's.", "check_against_measurements": "This method missed its check: for six elements, differences between mean shifts were 0.32 V off, where 0.25 was allowed and predicting no change gives 0.44. That supports a large change's direction, and not its size. The other quantities are unchecked. No measured shift was compared for Ce. Measured with Gd alone, in other stacks: about −0.35 V from a cap of unknown dose, though +0.11 V without the gate's silicon overlayer (Caraveo-Frescas et al., Applied Physics Letters, 2012).", "limits": "There is no silicon channel, gate metal or fixed charge, and the layer was put at the interface by hand. The potentials have no explicit long-range electrostatics. PET-MAD's energies favour large dipoles more than r²SCAN's do, so it probably exaggerates differences between layers. The slab's free faces can set its gap. The melt's height is fixed by an assumed volume for each oxide, which the added thickness mostly repeats.", "note": "This is one small glass. Its step scatters from glass to glass by 0.6 to 1.2 V, depending on the layer, so only the mean of many is a prediction. A state's shares are of its weight inside VASP's PAW spheres, and another division would give other shares.", "zero_of_the_shifts": "The blank only adds HfO₂ to HfO₂, which should shift nothing, yet its vacuum step lies 0.26 ± 0.05 V from that of the stack with no layer, for an unknown cause. So the zero of these shifts is unsure by about that much, and those from the blank were mostly more negative than the measured ones.", "threshold_shift_of_all_cells_V": {"mean": -0.508, "standard_error": 0.065, "cells": 121, "mean_from_the_stack_with_no_layer": -0.233}, "r2SCAN": {"vacuum_step_hafnia_less_silica_eV": -0.034, "slab_gap_eV": 1.058, "highest_filled_state_shares": {"O": 0.95, "Si": 0.0, "Hf": 0.05, "Ce": 0.0, "Gd": 0.0}, "lowest_empty_state_shares": {"O": 0.01, "Si": 0.0, "Hf": 0.0, "Ce": 0.99, "Gd": 0.0}, "threshold_shift_V": -0.74, "largest_force_left_eV_per_angstrom": 0.378, "dopants": {"Ce": {"effective_coordination_number": 4.59, "oxygen_bond_angstrom": 2.212, "share_of_its_oxygens_on_Si": 0.35, "share_of_its_oxygens_on_Hf": 0.62}, "Gd": {"effective_coordination_number": 4.68, "oxygen_bond_angstrom": 2.262, "share_of_its_oxygens_on_Si": 0.82, "share_of_its_oxygens_on_Hf": 0.36}}, "Si_O_Si_bridges": 40, "oxygens_on_one_Si": 16, "O_O_bonds": 0}, "structure_from_the_learned_potentials": {"cell_angstrom": [10.5, 10.5, 30.0], "elements": "O O O O O O Si O O O O Si O Si O O O O O O Si Si O O O Si O O Si Si O O Si O O O Si Si O O O Si O Si O Si O O O O O Si Si Si O O Si Si O Si O Si O Si O O O Si O O O Si O O O Hf O O O Hf Hf Hf O O O Hf Hf O O O O O O O O O O O Hf O O Hf O Hf O Hf O O Hf Hf O O Hf O O Hf Hf Hf O O O O O Hf Hf Hf O O O O O O Hf O O O Hf Hf O O Hf Hf O O O Ce Ce O O Ce O O O O Ce Gd O O Ce Gd O O O O O O Ce", "tags": "10001101011011010100010001101011110100110100101110011000110110110010001012112222121121221212222111111221211221212112211222212111121221121112221211111111111111111111111", "positions_angstrom": [[2.021, 3.5, 14.819], [0.661, 9.747, 8.442], [6.392, 0.08, 6.177], [7.056, 6.276, 8.067], [8.405, 1.355, 12.286], [6.631, 4.353, 9.933], [3.548, 4.322, 8.689], [5.655, 8.024, 10.618], [1.014, 5.761, 5.819], [4.875, 10.289, 14.447], [5.647, 5.342, 15.289], [2.032, 4.522, 6.118], [3.556, 6.857, 11.913], [6.953, 8.787, 10.011], [0.21, 8.219, 6.324], [8.581, 1.822, 9.658], [8.786, 9.761, 7.167], [3.529, 5.278, 9.961], [6.623, 9.384, 8.591], [3.448, 2.837, 9.336], [7.683, 5.137, 8.998], [3.838, 9.138, 14.066], [4.848, 4.446, 7.72], [6.923, 8.059, 6.242], [3.56, 4.6, 5.466], [9.658, 6.965, 9.576], [5.146, 4.827, 12.021], [0.083, 6.417, 8.23], [1.987, 9.563, 9.547], [8.781, 2.547, 8.191], [8.425, 9.895, 15.556], [2.515, 4.501, 12.366], [4.065, 8.152, 11.117], [4.083, 9.248, 12.342], [0.452, 0.403, 6.064], [10.229, 8.801, 13.034], [10.4, 6.648, 6.62], [6.131, 1.59, 6.744], [0.089, 7.558, 10.766], [9.592, 1.531, 14.908], [1.228, 3.154, 5.669], [1.506, 4.451, 13.653], [7.602, 1.926, 7.304], [0.953, 1.858, 6.63], [8.361, 8.014, 9.701], [5.069, 4.354, 6.113], [8.854, 5.647, 10.043], [6.276, 7.814, 16.28], [5.869, 2.369, 11.663], [2.431, 1.623, 7.24], [10.278, 2.245, 7.684], [0.058, 9.078, 11.509], [8.455, 0.711, 10.836], [3.51, 1.493, 8.432], [5.62, 2.829, 5.792], [5.017, 1.381, 7.898], [8.167, 0.996, 15.625], [6.368, 3.887, 11.511], [8.871, 6.285, 6.134], [3.68, 5.289, 11.586], [1.465, 9.746, 11.072], [7.275, 6.494, 6.475], [7.717, 4.19, 12.37], [5.118, 6.794, 15.801], [2.263, 4.556, 7.73], [8.531, 4.134, 8.059], [7.121, 10.159, 10.942], [10.399, 9.663, 6.996], [6.222, 5.468, 5.72], [3.064, 0.186, 9.241], [3.062, 8.323, 9.802], [7.186, 9.444, 7.056], [7.607, 9.428, 20.592], [4.059, 10.372, 24.522], [3.965, 6.83, 20.809], [9.298, 8.278, 20.375], [9.295, 2.725, 22.52], [7.555, 7.932, 24.476], [7.561, 10.375, 24.524], [5.806, 3.973, 24.104], [5.78, 2.992, 20.398], [7.558, 1.314, 22.999], [0.531, 9.366, 20.493], [7.57, 1.583, 20.839], [4.057, 2.679, 24.471], [0.515, 0.312, 18.991], [4.061, 6.559, 22.998], [9.308, 0.195, 22.71], [6.011, 9.618, 18.662], [4.056, 5.122, 24.53], [0.062, 8.193, 16.213], [2.301, 2.719, 22.519], [0.562, 5.119, 24.534], [9.303, 7.973, 22.518], [5.81, 0.196, 22.707], [7.509, 4.091, 20.675], [0.634, 4.11, 20.648], [4.205, 7.624, 14.685], [2.356, 2.988, 20.448], [2.365, 4.279, 18.727], [2.144, 1.665, 18.939], [5.811, 9.224, 24.096], [5.804, 2.722, 22.516], [4.091, 5.666, 19.096], [7.556, 5.124, 24.534], [9.358, 2.972, 20.443], [3.77, 1.822, 16.897], [0.552, 2.677, 24.474], [9.305, 3.974, 24.108], [5.864, 8.332, 20.375], [5.81, 5.443, 22.714], [4.049, 1.641, 20.833], [7.558, 6.562, 23.004], [9.319, 4.391, 18.947], [4.087, 9.347, 20.467], [2.312, 9.221, 24.097], [0.562, 6.556, 23.002], [8.845, 2.947, 13.57], [9.197, 9.587, 18.584], [2.317, 7.968, 22.512], [7.551, 2.681, 24.477], [4.065, 7.93, 24.47], [9.31, 5.447, 22.722], [2.308, 8.257, 20.327], [4.058, 1.31, 22.996], [0.543, 5.52, 19.142], [0.79, 5.53, 17.037], [5.846, 6.837, 19.055], [0.576, 1.561, 20.882], [0.567, 7.927, 24.468], [4.104, 4.183, 20.555], [2.31, 5.441, 22.712], [9.309, 9.226, 24.102], [2.25, 6.864, 18.835], [0.534, 6.829, 20.814], [0.56, 10.368, 24.527], [7.568, 5.562, 19.266], [7.607, 0.474, 19.072], [5.844, 4.344, 18.639], [2.306, 0.193, 22.708], [0.557, 1.309, 23.001], [2.308, 3.973, 24.104], [0.809, 0.759, 16.914], [5.811, 7.972, 22.512], [1.136, 5.98, 14.156], [8.314, 7.909, 16.767], [6.828, 3.944, 16.37], [2.31, 9.302, 14.576], [7.676, 5.668, 17.188], [1.852, 7.042, 16.29], [2.268, 9.549, 18.64], [9.601, 10.112, 10.713], [7.689, 1.509, 17.058], [4.011, 6.39, 16.97], [2.002, 2.647, 16.852], [0.282, 10.045, 15.077], [9.264, 6.946, 18.835], [8.428, 7.04, 14.628], [4.115, 0.338, 18.725], [6.094, 0.697, 12.931], [5.872, 1.671, 18.907], [7.133, 1.778, 14.565], [7.63, 6.872, 20.887], [0.025, 3.98, 13.068], [9.398, 1.602, 18.999], [8.445, 4.19, 15.038], [9.521, 6.291, 13.331]]}, "structure_after_r2SCAN": {"cell_angstrom": [10.5, 10.5, 30.0], "elements": "O O O O O O Si O O O O Si O Si O O O O O O Si Si O O O Si O O Si Si O O Si O O O Si Si O O O Si O Si O Si O O O O O Si Si Si O O Si Si O Si O Si O Si O O O Si O O O Si O O O Hf O O O Hf Hf Hf O O O Hf Hf O O O O O O O O O O O Hf O O Hf O Hf O Hf O O Hf Hf O O Hf O O Hf Hf Hf O O O O O Hf Hf Hf O O O O O O Hf O O O Hf Hf O O Hf Hf O O O Ce Ce O O Ce O O O O Ce Gd O O Ce Gd O O O O O O Ce", "tags": "10001101011011010100010001101011110100110100101110011000110110110010001012112222121121221212222111111221211221212112211222212111121221121112221211111111111111111111111", "positions_angstrom": [[2.051, 3.581, 14.687], [0.661, 9.747, 8.442], [6.392, 0.08, 6.177], [7.056, 6.276, 8.067], [8.556, 1.489, 12.284], [6.593, 4.335, 9.86], [3.548, 4.322, 8.689], [5.687, 8.105, 10.635], [1.014, 5.761, 5.819], [4.902, 10.498, 14.39], [5.886, 5.726, 15.305], [2.032, 4.522, 6.118], [3.606, 6.933, 11.895], [6.996, 8.847, 10.027], [0.21, 8.219, 6.324], [8.62, 1.832, 9.656], [8.786, 9.761, 7.167], [3.558, 5.337, 9.91], [6.623, 9.384, 8.591], [3.448, 2.837, 9.336], [7.683, 5.137, 8.998], [3.9, 9.332, 13.981], [4.848, 4.446, 7.72], [6.923, 8.059, 6.242], [3.56, 4.6, 5.466], [9.665, 6.964, 9.591], [5.167, 4.883, 11.974], [0.083, 6.417, 8.23], [1.994, 9.557, 9.531], [8.781, 2.547, 8.191], [8.549, 10.398, 15.614], [2.557, 4.587, 12.283], [4.092, 8.23, 11.091], [4.07, 9.347, 12.296], [0.452, 0.403, 6.064], [10.32, 8.836, 13.055], [10.4, 6.648, 6.62], [6.131, 1.59, 6.744], [0.14, 7.585, 10.723], [9.759, 1.967, 14.838], [1.228, 3.154, 5.669], [1.583, 4.622, 13.571], [7.602, 1.926, 7.304], [0.953, 1.858, 6.63], [8.384, 8.041, 9.728], [5.069, 4.354, 6.113], [8.843, 5.656, 10.032], [6.331, 8.276, 16.274], [5.831, 2.387, 11.593], [2.431, 1.623, 7.24], [10.278, 2.245, 7.684], [0.118, 9.065, 11.515], [8.552, 0.758, 10.863], [3.51, 1.493, 8.432], [5.62, 2.829, 5.792], [5.017, 1.381, 7.898], [8.356, 1.503, 15.606], [6.327, 3.899, 11.427], [8.871, 6.285, 6.134], [3.72, 5.38, 11.525], [1.517, 9.742, 11.07], [7.275, 6.494, 6.475], [7.681, 4.207, 12.248], [5.288, 7.158, 15.777], [2.263, 4.556, 7.73], [8.531, 4.134, 8.059], [7.207, 10.225, 10.956], [10.399, 9.663, 6.996], [6.222, 5.468, 5.72], [3.064, 0.186, 9.241], [3.096, 8.334, 9.763], [7.186, 9.444, 7.056], [7.934, 10.054, 20.593], [4.388, 11.039, 24.479], [4.264, 7.462, 20.744], [9.622, 8.89, 20.36], [9.625, 3.392, 22.478], [7.885, 8.599, 24.434], [7.89, 11.041, 24.482], [6.136, 4.64, 24.062], [6.107, 3.594, 20.384], [7.887, 1.981, 22.956], [0.841, 9.984, 20.484], [7.911, 2.22, 20.819], [4.386, 3.346, 24.429], [0.827, 0.9, 19.002], [4.391, 7.226, 22.956], [9.638, 0.862, 22.668], [6.414, 10.176, 18.609], [4.385, 5.789, 24.487], [0.135, 8.471, 16.064], [2.631, 3.386, 22.476], [0.891, 5.786, 24.491], [9.633, 8.64, 22.476], [6.14, 0.863, 22.664], [7.816, 4.713, 20.661], [0.954, 4.729, 20.62], [4.301, 7.847, 14.634], [2.675, 3.597, 20.417], [2.682, 4.886, 18.738], [2.415, 2.272, 18.891], [6.14, 9.891, 24.054], [6.133, 3.389, 22.473], [4.373, 6.258, 19.087], [7.886, 5.79, 24.491], [9.682, 3.572, 20.423], [4.082, 2.393, 16.898], [0.881, 3.344, 24.432], [9.635, 4.64, 24.066], [6.202, 8.933, 20.333], [6.139, 6.11, 22.672], [4.359, 2.269, 20.771], [7.888, 7.229, 22.961], [9.624, 4.988, 18.949], [4.434, 9.947, 20.394], [2.641, 9.888, 24.054], [0.891, 7.223, 22.959], [8.935, 3.257, 13.421], [9.508, 10.171, 18.572], [2.647, 8.635, 22.469], [7.88, 3.347, 24.434], [4.395, 8.596, 24.427], [9.639, 6.114, 22.679], [2.623, 8.868, 20.29], [4.387, 1.977, 22.954], [0.854, 6.109, 19.156], [1.053, 5.927, 17.024], [6.175, 7.415, 19.013], [0.903, 2.201, 20.844], [0.896, 8.594, 24.426], [4.446, 4.798, 20.514], [2.639, 6.108, 22.669], [9.638, 9.892, 24.059], [2.519, 7.47, 18.775], [0.851, 7.461, 20.769], [0.889, 11.035, 24.485], [7.894, 6.157, 19.282], [7.936, 1.062, 19.108], [6.188, 4.909, 18.597], [2.636, 0.86, 22.665], [0.886, 1.976, 22.959], [2.637, 4.639, 24.062], [1.081, 1.216, 16.882], [6.14, 8.638, 22.469], [1.384, 6.139, 14.215], [8.375, 8.486, 16.862], [7.108, 4.432, 16.475], [2.392, 9.488, 14.572], [8.0, 6.205, 17.163], [2.067, 7.45, 16.227], [2.569, 10.166, 18.659], [9.668, 10.135, 10.757], [7.979, 2.144, 17.02], [4.207, 6.751, 16.958], [2.252, 3.171, 16.822], [0.444, 10.463, 15.121], [9.54, 7.533, 18.821], [8.327, 7.635, 14.724], [4.436, 0.949, 18.706], [6.266, 0.861, 12.98], [6.227, 2.248, 18.912], [7.282, 2.176, 14.527], [7.946, 7.507, 20.848], [0.079, 4.308, 12.968], [9.713, 2.194, 18.976], [8.665, 4.695, 14.824], [9.678, 6.606, 13.893]]}, "run_times": ["melt and quench of 2 cells with the learned potential PET-MAD, 64 runs (167 atoms): 2,707 to 6,148 s each on 4 vCPUs (AMD EPYC, Intel Xeon).", "r²SCAN relaxation in VASP, 127 runs (167 atoms): 1,610 to 22,745 s each on 16 vCPUs (AMD EPYC, Intel Xeon).", "HSE06 single point in VASP, 4 runs (167 atoms): 1,684 to 2,945 s each on 16 vCPUs (AMD EPYC, Intel Xeon).", "r²SCAN relaxation in VASP, with no result as it passed its time limit: 24,004 s on 16 vCPUs (Intel Xeon)."]}